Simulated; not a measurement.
{"formula": "Rb2MgMnCl6", "space_group": "R-3m", "property": "refractive index and optical absorption", "method": {"name": "r²SCAN+U+rVV10 by independent particles, moved to HSE06's gap, without excitons, local fields, phonons or spin–orbit coupling", "program": "dft", "known_error": "We have no test on magnets, and in our tests on 54 other crystals with direct gaps over 1.2 eV, it missed the refractive index measured below the gap by 3% on average."}, "notes": ["In a magnet one shift for all transitions is crude, and those within an ion's own shell, which colour many such crystals, are missing.", "The onsets share the error of HSE06's gap. We have no test on such salts of divalent manganese, and in our tests on ten ionic halides without moments, to which it gave 4 to 6 eV, HSE06 was 1.1 to 2.6 eV narrower than the measured band gap.", "The remaining notes are on the crystal's structure and ground state.", "In our tests on five chlorides and bromides, the gap in r²SCAN with a U was up to 1.5 eV too narrow.", "r²SCAN+U+rVV10 can choose the wrong magnetic order, or give one to a crystal that really has none."], "caution": "Some of these results are doubtful; see the notes after them.", "structure": {"cell": {"a": 7.059, "c": 35.593}, "sites": [["Rb", "6c", 0, 0, 0.1256], ["Rb", "6c", 0, 0, 0.291], ["Mg", "6c", 0, 0, 0.4131], ["Mn", "3a", 0, 0, 0], ["Mn", "3b", 0, 0, 0.5], ["Cl", "18h", 0.1624, 0.8376, 0.4564], ["Cl", "18h", 0.167, 0.833, 0.0409]], "relaxed_in": "r²SCAN+U+rVV10 (U = 1.7 eV on Mn)", "starting_structure": "a calculated one from the Alexandria database"}, "values": {"refractive_index_at_long_wavelengths": 1.69, "electronic_permittivity": 2.86, "refractive_index_at_589_nm": 1.71, "refractive_index_at_589_nm_by_polarisation": {"across c": 1.71, "along c": 1.72}, "birefringence_at_long_wavelengths": 0.008, "birefringence_at_589_nm": 0.008, "abbe_number": 48, "onset_of_direct_absorption_at_1_per_μm_eV": 6.07, "onset_above_band_gap_eV": 0.77, "onset_of_direct_absorption_at_10_per_μm_eV": 6.61, "direct_absorption_at_589_nm_per_μm": 0, "efficiency_of_an_ideal_solar_cell_0.5_μm_thick_by_direct_absorption_percent": 0.0}, "ground_state": {"method": "r²SCAN+U+rVV10", "program": "dft", "energy_above_hull_meV_per_atom": 5, "magnetic_order": "antiferromagnetic"}, "notes_on_the_results": {"notes": ["Every transition is moved up by 0.89 eV, which makes the least direct gap 5.30 eV, as in HSE06. That is also its band gap.", "The transition across r²SCAN+U+rVV10's least direct gap is forbidden or nearly so: its Kane energy 2|p|²/m is under 0.01 eV. The first transition at that point whose mean Kane energy is 1 eV or more lies 1.33 eV higher.", "Direct absorption that is under 1 per μm, but can still matter in a thick piece, begins at the least direct gap of 5.30 eV.", "Some polarisation reaches 1 per μm at 5.46 eV, but from 5.53 to 5.97 eV none does, and only at 6.23 eV do they all. By axis, it is first reached at 6.21 eV across c and 5.47 eV along c. In between, the strongest absorption falls back to 0.14 per μm, at 5.80 eV.", "Up to 12 eV, the mean ε₂, smoothed by 0.1 eV, has a peak of 4.4 at 10.2 eV.", "A weaker band lies below the main absorption, and the onset at 1 per μm may be either's.", "The remaining notes are on the crystal's structure and ground state.", "The spins lie 7.1 Å or more apart and hardly couple, so they would be paramagnetic at all but the lowest temperatures."]}, "run_times": {"this_property": ["HSE06 single point with band energies (40 atoms, 9 k-points, bands at 7 k-points, spin-polarised): 3.0 min on 32 vCPUs (Intel Xeon).", "r²SCAN+U+rVV10 single point with independent-particle optics (40 atoms, 54 k-points, 374 bands, k·p interpolation between the k-points, spin-polarised): 5.5 min on 16 vCPUs (Intel Xeon).", "r²SCAN+U+rVV10 single point with independent-particle optics (40 atoms, 54 k-points, 1 k-point for the optics, 112 empty bands, spin-polarised): 2.4 min on 16 vCPUs (Intel Xeon).", "Together these used 3.7 vCPU-hours."]}}